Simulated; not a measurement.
{"formula": "Sc4Pd3Cu", "space_group": "P4/mmm", "property": "relaxed structure and formation energy", "method": {"name": "r²SCAN", "program": "dft", "known_error": "On alloys and other crystals with few anions or none in our tests, it missed measured formation enthalpies by 0.05 eV per atom and volumes by 1.5% on average. Its competing phases and elements may have used one too. Put on one zero, their energies agreed within 0.13 meV per atom in nine of ten, but about one magnetic run in fifty ended in another state."}, "notes": ["A learned potential took the relaxation's first steps, and DFT finished it. No distortion of lower symmetry was looked for, except any that an order of spins or orbitals brings, so the crystal may be unstable against one.", "The hull is built from a list of measured and predicted phases of these elements, in the same method. Most of those were relaxed by a learned potential and then loosely by DFT, which in a few left the potential's cell as it was.", "In our tests the cohesive energies of 22 transition metals missed by 0.4 eV per atom on average, and a compound carries its elements' errors in proportion.", "The states at the Fermi level are averaged over about 0.1 eV.", "A label such as Sc1 counts that element's sites, in the structure's order.", "The formation energy is relative to hcp Sc (ferromagnetic in r²SCAN, unlike the real metal; the moments lower it by about 40 meV per atom), fcc Pd (ferromagnetic in r²SCAN, unlike the real metal; the moments lower it by about 10 meV per atom) and fcc Cu.", "Our list of phases has no other structure of this formula, so none was compared."], "values": {"formation_energy_eV_per_atom": -0.75, "energy_above_hull_meV_per_atom": 0, "cohesive_energy_eV_per_atom": 4.79, "band_gap_eV": 0.0, "states_at_fermi_level_per_eV_per_atom": 0.58, "unenhanced_sommerfeld_coefficient_mJ_per_K2_per_mol_of_atoms": 1.36, "density_g_per_cm3": 6.62, "volume_Å3_per_atom": 17.64, "magnetic_order": "none", "dimensions_of_bonding": 3, "is_polar": false, "nearest_neighbours_Å": {"Sc–Cu": 2.82, "Sc–Pd": 2.83}, "neighbours": {"Sc1": "8 Pd (4 at 2.83 and 4 at 2.85 Å) and 6 Sc (1 at 3.28 and 5 at 3.29 Å)", "Sc2": "4 Cu at 2.82 Å, 4 Pd at 2.87 Å and 6 Sc (1 at 3.17 and 5 at 3.29 Å)", "Pd1": "8 Sc at 2.85 Å and 6 Pd (2 at 3.25 and 4 at 3.29 Å)", "Pd2": "8 Sc (4 at 2.83 and 4 at 2.87 Å), 5 Pd (1 at 3.25 and 4 at 3.29 Å) and 1 Cu at 3.27 Å", "Cu": "8 Sc at 2.82 Å, 2 Pd at 3.27 Å and 4 Cu at 3.29 Å"}, "lowest_mixture_of_other_formulas": [{"formula": "Sc3Pd2Cu", "space_group": "P4/mmm", "share_of_atoms": 0.75, "formation_energy_eV_per_atom": -0.696, "structure_is_from": "OQMD"}, {"formula": "ScPd", "space_group": "Pm-3m", "share_of_atoms": 0.25, "formation_energy_eV_per_atom": -0.908, "structure_is_from": "the Materials Project"}], "energy_above_that_mixture_meV_per_atom": -1}, "structure": {"cell": {"a": 3.291, "c": 13.032}, "sites": [["Sc", "2g", 0, 0, 0.126], ["Sc", "2g", 0, 0, 0.3782], ["Pd", "1c", 0.5, 0.5, 0], ["Pd", "2h", 0.5, 0.5, 0.2494], ["Cu", "1d", 0.5, 0.5, 0.5]], "relaxed_in": "r²SCAN", "before_relaxation": {"source": "a calculated one from the Alexandria database", "space_group": "P4/mmm", "cell": {"a": 3.259, "c": 13.552}, "sites": [["Sc", "2g", 0, 0, 0.1262], ["Sc", "2g", 0, 0, 0.3789], ["Pd", "1c", 0.5, 0.5, 0], ["Pd", "2h", 0.5, 0.5, 0.2524], ["Cu", "1d", 0.5, 0.5, 0.5]]}}, "notes_on_the_results": {"notes": ["The relaxed crystal is itself among the listed phases, one from Alexandria.", "No lower state came from starting with parallel spins."]}, "run_times": {"relaxation_and_ground_state": ["The learned potential PET-MAD, first guess at the structure, which DFT may not use (8 atoms): 9 s on 4 vCPUs (AMD EPYC).", "r²SCAN single point, 5 runs (8 atoms): from 6 s (64 k-points, spin-polarised) to 24 s (676 k-points) on 4 vCPUs, summing to 59 s.", "r²SCAN relaxation (8 atoms, 256 k-points, 5 steps): 14 s on 4 vCPUs (Intel Xeon 6975P-C).", "r²SCAN single point with band energies (8 atoms, 288 k-points, bands at 169 k-points): 36 s on 4 vCPUs (Intel Xeon Platinum 8259CL).", "Together these used 7.9 vCPU-minutes."]}}